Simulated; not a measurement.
{"formula": "GeSiO4", "space_group": "I-4", "property": "Seebeck coefficient against doping and temperature", "of": {"carriers": "electrons"}, "method": {"name": "Boltzmann equation at a constant relaxation time, on r²SCAN's bands with spin–orbit coupling", "program": "The DFT code and BoltzTraP2 26.3.1"}, "notes": ["BoltzTraP2 interpolated the bands from 145 k-points that symmetry leaves distinct, and misses further points near the edges by about 1 meV.", "Each mass is that of one parabolic band with as many electrons and the same conductivity or Seebeck coefficient.", "The values without an axis are for grains of all orientations side by side.", "While one sign of carrier conducts, the coefficient depends on how the relaxation time changes with energy, and not on its length. The second set of values has scattering in proportion to the density of states, which in doped crystals missed measurements by more, nearly always falling short, and sometimes had the wrong sign.", "The highest power factor is sought among the dopings of 10¹⁷ to 10²¹ per cm³ that give the coefficient the carriers' own sign, and leave the Fermi level within 0.5 eV of the gap.", "Doping only moves the Fermi level in the static crystal's bands, which is crude at 10²¹ per cm³. Phonon drag and polarons are left out, and whether the crystal can be so doped or so heated isn't calculated.", "The remaining notes are on the crystal's structure and ground state.", "The gap in r²SCAN is typically 20 to 30% too narrow, by our tests."], "caution": "Some of these results are doubtful; see the notes after them.", "structure": {"cell": {"a": 4.965, "c": 7.439}, "sites": [["Ge", "2a", 0, 0, 0], ["Si", "2c", 0, 0.5, 0.25], ["O", "8g", 0.1288, 0.2606, 0.1294]], "relaxed_in": "r²SCAN", "starting_structure": "a calculated one from the Alexandria database"}, "values": {"net_doping_per_cm3": [1e+18, 1e+19, 1e+20, 1e+21], "seebeck_coefficient_microvolt_per_K": {"300 K": [-413, -222, -73, null], "600 K": [-504, -308, -132, null], "900 K": [-557, -360, -175, null]}, "seebeck_coefficient_with_scattering_by_density_of_states_microvolt_per_K": {"300 K": [-364, -178, -48, null], "600 K": [-455, -261, -94, null], "900 K": [-507, -311, -131, null]}, "seebeck_coefficient_by_axis_microvolt_per_K": {"a": {"300 K": [-413, -222, -73, null], "600 K": [-504, -308, -132, null], "900 K": [-557, -360, -175, null]}, "c": {"300 K": [-413, -222, -73, null], "600 K": [-504, -308, -132, null], "900 K": [-557, -360, -175, null]}}, "conductivity_over_relaxation_time_1e18_per_ohm_m_s": {"300 K": [0.052, 0.51, 5.0, null], "600 K": [0.05, 0.5, 4.9, null], "900 K": [0.049, 0.49, 4.8, null]}, "conductivity_over_relaxation_time_by_axis_1e18_per_ohm_m_s": {"a": {"300 K": [0.05, 0.5, 4.8, null], "600 K": [0.049, 0.49, 4.8, null], "900 K": [0.048, 0.48, 4.7, null]}, "c": {"300 K": [0.054, 0.54, 5.2, null], "600 K": [0.053, 0.53, 5.1, null], "900 K": [0.051, 0.51, 5.0, null]}}, "fermi_level_above_the_conduction_band_bottom_eV": {"300 K": [-0.06, 0.01, 0.14, null], "600 K": [-0.17, -0.05, 0.12, null], "900 K": [-0.31, -0.12, 0.1, null]}, "conductivity_mass_in_electron_masses": {"300 K": [0.55, 0.55, 0.57, null], "600 K": [0.56, 0.56, 0.58, null], "900 K": [0.58, 0.58, 0.59, null]}, "seebeck_mass_in_electron_masses": {"300 K": [0.54, 0.54, 0.54, null], "600 K": [0.54, 0.54, 0.55, null], "900 K": [0.55, 0.55, 0.55, null]}, "highest_power_factor_over_relaxation_time_1e10_W_per_m_K2_s": {"300 K": 3.0, "600 K": 8.4, "900 K": 15}, "doping_at_that_power_factor_per_cm3": {"300 K": 4e+19, "600 K": 1e+20, "900 K": 2e+20}, "seebeck_coefficient_at_that_power_factor_microvolt_per_K": {"300 K": -130, "600 K": -132, "900 K": -135}, "gap_of_these_bands_eV": 5.58}, "ground_state": {"method": "r²SCAN", "program": "dft", "energy_above_hull_meV_per_atom": 50, "magnetic_order": "none"}, "notes_on_the_results": {"notes": ["The bands have a gap of 5.58 eV, against a gap of 5.59 eV without spin–orbit coupling.", "Within 0.3 eV of their bottom, the conduction bands have minima at Γ (one valley).", "A null Seebeck coefficient at one doping is where the Fermi level would lie over 0.5 eV beyond the gap, which wasn't calculated."], "on_the_method": {"known_error": "In our only tests with gaps over 1 eV in r²SCAN, on three oxides and TiCoSb, whose gaps reach 2.2 eV, it fell short of all 14 measured coefficients, typically by a third."}}, "run_times": {"this_property": ["r²SCAN+SOC single point with band energies, 2 runs (6 atoms, 5×5×5 k-mesh): 9 s (bands at 67 k-points) and 10 s (bands at 97 k-points) on 16 vCPUs (AMD EPYC).", "r²SCAN+SOC single point with band energies (6 atoms, 5×5×5 k-mesh, bands at 21 k-points): 9 s on 4 vCPUs (AMD EPYC).", "BoltzTraP2, band interpolation and Boltzmann transport (6 atoms, 12 bands, 145 irreducible k-points): 14 s on 4 vCPUs (Intel Xeon).", "BoltzTraP2, band interpolation and search for valleys (6 atoms, 12 bands, 145 irreducible k-points): 5 s on 4 vCPUs (Intel Xeon).", "Together these used 6.9 vCPU-minutes."]}}